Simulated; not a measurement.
{"formula": "BaLaAgSe3", "space_group": "Cmcm", "property": "lattice thermal conductivity", "of": {"temperature_K": 300}, "method": {"name": "the phonons' Boltzmann equation by relaxation times, with three-phonon and isotope scattering, and wave-like tunnelling between branches, on forces from r²SCAN+rVV10", "program": "The DFT code and phono3py 4.13, with our own scripts for the force constants", "known_error": "In our tests near 300 K, some in PBEsol, crystals that were too anharmonic for this method or had imaginary modes came out at 0.3 to 4 times the measured value."}, "notes": ["The crystal is taken as perfectly ordered, and any mixing of its elements on one kind of site, as in a solid solution, would usually lower the conductivity, and greatly if their masses differ widely.", "An element's sites are numbered in the order in which the structure lists them.", "Wavevectors q are in the reciprocal axes of the conventional cell. After ≡ comes the shortest equivalent one.", "The remaining notes are on the crystal's structure and ground state.", "r²SCAN+rVV10 puts Cu's and Ag's filled d levels too high, so such a compound's gap is typically 0.6 to 1.1 eV too narrow, and can close."], "caution": "Some of these results are doubtful; see the notes after them.", "structure": {"cell": {"a": 4.375, "b": 14.167, "c": 11.079}, "sites": [["Ag", "4c", 0, 0.4714, 0.25], ["Ba", "4c", 0, 0.7497, 0.25], ["La", "4a", 0, 0, 0], ["Se", "4c", 0, 0.0813, 0.25], ["Se", "8f", 0, 0.3591, 0.0605]], "relaxed_in": "r²SCAN+rVV10", "starting_structure": "a calculated one from the Alexandria database"}, "values": {"conductivity_W_per_m_K": null}, "ground_state": {"method": "r²SCAN+rVV10", "program": "dft", "energy_above_hull_meV_per_atom": 0, "magnetic_order": "none"}, "notes_on_the_results": {"notes": ["The conductivity isn't settled, since the fitted force constants give imaginary phonons, among them one of 4i cm⁻¹ at the zone-boundary point q = (1, 0, 0) ≡ (0, 1, 0) (in the Brillouin zone of Cmcm), moving the atoms mostly along c, with 38% of its kinetic energy on Ba, 33% on Se (29% on Se2) and 22% on La, which may be the fit's error or a real instability.", "With the imaginary modes simply left out, phono3py gives 1.5 W/(m K) at 300 K, as a mean over directions, with principal values from 1.00 to 2.3. That is by relaxation times and tunnelling, and without four-phonon scattering. It may be far off, and counts as no value. In our test in DFT, five real crystals with modes of up to 110i cm⁻¹ came out at 0.3 to 1.9 times their measured conductivities.", "Its harmonic spectrum, by frozen waves, leaves it unsettled whether any mode is imaginary. The lowest came out at 6i cm⁻¹ at the zone-boundary point q = (1, 0, 0) ≡ (0, 1, 0)."]}, "run_times": {"this_property": ["Drawing of randomly displaced supercells: 2 s on 4 vCPUs (AMD EPYC).", "r²SCAN+rVV10 single point, 122 runs: from 11 s (36 atoms, 2×2×2 k-mesh) to 54 s (60 atoms, 2×2×2 k-mesh) on 16 vCPUs, summing to 44 min.", "r²SCAN DFPT permittivity and Born charges with their ground state (12 atoms, 40 k-points, further k-points of its own for the field's response): 41 s on 16 vCPUs (AMD EPYC).", "phono3py, harmonic phonons, after a fit of force constants to given forces (12 atoms, 750 q-points): 42 s on 16 vCPUs (Intel Xeon).", "phono3py, phonon Boltzmann transport by relaxation times with three-phonon scattering, after a fit of force constants to given forces (12 atoms, 750 q-points): 2.0 min on 16 vCPUs (AMD EPYC).", "Together these used 13 vCPU-hours."]}}